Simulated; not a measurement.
{"formula": "Ti5Re4Rh", "space_group": "P4/mmm", "property": "electric field gradients and quadrupole couplings", "method": {"name": "r²SCAN", "program": "dft", "known_error": "In our tests on 74 crystals, 83 quadrupole couplings of various elements lay typically 10% from the measured ones, and within 25% four times in five, though small ones can be far off."}, "notes": ["Spin–orbit coupling is left out, which can move the gradients at and beside Re. In our tests it moved some heavy elements' by next to nothing, and Bi's in Bi₂Se₃ by over half."], "caution": "Some of these results are doubtful; see the notes after them.", "values": {"sites": null}, "structure": {"cell": {"a": 3.099, "c": 15.533}, "sites": [["Ti", "1a", 0, 0, 0], ["Ti", "2g", 0, 0, 0.2006], ["Ti", "2g", 0, 0, 0.3973], ["Re", "2h", 0.5, 0.5, 0.0998], ["Re", "2h", 0.5, 0.5, 0.3015], ["Rh", "1d", 0.5, 0.5, 0.5]], "relaxed_in": "r²SCAN", "starting_structure": "a calculated one from the Open Quantum Materials Database"}, "ground_state": {"method": "r²SCAN", "program": "dft", "energy_above_hull_meV_per_atom": 28, "magnetic_order": "none"}, "notes_on_the_results": {"notes": ["The gradients are for atoms at rest. Vzz is the tensor's principal value of largest size, in 10²¹ V/m², and η its asymmetry. C_Q is the size of eQVzz/h, for ¹⁸⁷Re, which has spin 5/2 and Q = +1940 mb (Stone, IAEA, INDC(NDS)-0833, 2021). A site's number counts its element's sites in the structure's order. None is given as a value, since a gradient at Re didn't settle.", "The gradient at Re1 didn't settle, since its Vzz of about −1.17 changes by 0.47 on a coarser mesh of k-points.", "At Re2, Vzz = +10.2 along c and η = 0, so ¹⁸⁷Re has C_Q = 477 MHz and its highest NQR line at 143 MHz.", "By Löwdin's projections, Re2's d orbitals hold 6.18 electrons, and dxy + dx²−y² − (dxz + dyz)/2 − dz² is −0.03, with z along the axis of Vzz. These counts move charge from anions to cations, so they compare only between sites with like neighbours, and to about 0.03 electron. A positive imbalance makes Vzz more positive, but uneven p orbitals, which aren't counted, often outweigh it.", "Vzz at other sites: Ti1 +0.34, Ti2 −0.28, Ti3 +0.20, Rh −5.89.", "At another element's site that isn't called unsure, a coarser mesh of k-points may change the gradient by up to a quarter, or by 0.04 × 10²¹ V/m² where it is small."]}, "run_times": {"this_property": ["r²SCAN single point with electric field gradients, 2 runs (10 atoms, 800 eV cutoff): 51 s (1,350 k-points) and 80 s (2,646 k-points) on 16 vCPUs (Intel Xeon).", "r²SCAN single point (10 atoms, 576 k-points): 37 s on 4 vCPUs (Intel Xeon).", "Together these used 37 vCPU-minutes."]}}